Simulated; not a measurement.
{"formula": "Ag5Sn2", "space_group": "C2/c", "property": "relaxed structure and formation energy", "method": {"name": "r²SCAN", "program": "dft", "known_error": "On alloys and other crystals with few anions or none in our tests, it missed measured formation enthalpies by 0.05 eV per atom and volumes by 1.5% on average. Its competing phases and elements may have used any of our builds. Put on one zero, their energies agreed within 0.13 meV per atom in nine of ten, but about one magnetic run in fifty ended in another state."}, "notes": ["A learned potential took the relaxation's first steps, and DFT finished it. No distortion of lower symmetry was looked for, except any that an order of spins or orbitals brings, so the crystal may be unstable against one.", "The values with spin–orbit coupling rest on a further run, with no atom moved. All the others leave it out.", "The hull is built from a list of measured and predicted phases of these elements, in the same method. Most of those were relaxed by a learned potential and then loosely by DFT, which in a few left the potential's cell as it was.", "In our tests the cohesive energies of 22 transition metals missed by 0.4 eV per atom on average, and a compound carries its elements' errors in proportion.", "The states at the Fermi level are averaged over about 0.1 eV.", "A label such as Ag1 counts that element's sites, in the structure's order.", "The formation energy is relative to fcc Ag and grey Sn.", "Our list of phases has no other structure of this formula, so none was compared.", "r²SCAN puts grey tin, the reference for Sn, about 0.1 eV per atom too far below white tin, the metal (against the real difference in Mehl et al., arXiv:2010.07168). So a metal's formation energy can be about 0.1 eV too high for each Sn atom, as our fit to measured intermetallics also finds, with a wide scatter. That changes its energy above the hull only where elemental Sn is a competing phase."], "values": {"formation_energy_eV_per_atom": 0.062, "energy_above_hull_meV_per_atom": 62, "cohesive_energy_eV_per_atom": 2.92, "band_gap_eV": 0.0, "states_at_fermi_level_per_eV_per_atom": 0.28, "unenhanced_sommerfeld_coefficient_mJ_per_K2_per_mol_of_atoms": 0.67, "density_g_per_cm3": 9.52, "volume_Å3_per_atom": 19.36, "magnetic_order": "none", "formation_energy_with_spin_orbit_eV_per_atom": 0.065, "band_gap_with_spin_orbit_eV": 0.0, "states_at_fermi_level_with_spin_orbit_per_eV_per_atom": 0.28, "dimensions_of_bonding": 3, "is_polar": false, "nearest_neighbours_Å": {"Ag–Ag": 2.9, "Ag–Sn": 2.9}, "neighbours": {"Ag1": "6 Ag (4 at 3.00 and 2 at 3.11 Å) and 6 Sn (4 at 3.02 and 2 at 3.12 Å) [anticuboctahedron]", "Ag2": "8 Ag at 2.90 to 3.11 Å and 4 Sn at 2.93 to 3.27 Å [anticuboctahedron]", "Ag3": "3 Sn (1 at 2.90, 1 at 2.93 and 1 at 2.96 Å) and 9 Ag at 2.91 to 3.08 Å [anticuboctahedron]", "Sn": "10 Ag at 2.90 to 3.27 Å and 2 Sn at 3.19 and 3.26 Å [anticuboctahedron]"}, "lowest_mixture_of_other_formulas": [{"formula": "Ag", "share_of_atoms": 0.714}, {"formula": "Sn", "share_of_atoms": 0.286}], "energy_above_that_mixture_meV_per_atom": 62}, "structure": {"cell": {"a": 13.543, "b": 5.199, "c": 7.723, "beta": 94.41}, "sites": [["Ag", "4e", 0, 0.1582, 0.25], ["Ag", "8f", 0.1496, 0.1569, 0.9646], ["Ag", "8f", 0.2116, 0.3288, 0.3145], ["Sn", "8f", 0.0819, 0.3298, 0.6058]], "relaxed_in": "r²SCAN", "before_relaxation": {"source": "a calculated one from the Alexandria database", "space_group": "C2/c", "cell": {"a": 13.656, "b": 5.167, "c": 7.944, "beta": 94.04}, "sites": [["Ag", "4e", 0, 0.1612, 0.25], ["Ag", "8f", 0.1488, 0.1619, 0.9652], ["Ag", "8f", 0.212, 0.3272, 0.3156], ["Sn", "8f", 0.0806, 0.3299, 0.6065]]}}, "notes_on_the_results": {"notes": ["The relaxed crystal is itself among the listed phases, one from Alexandria.", "No lower state came from starting with parallel spins.", "Its electrons could fill whole bands, but these overlap the next by at least 1.55 eV."]}, "run_times": {"relaxation_and_ground_state": ["The learned potential PET-MAD, first guess at the structure, which DFT may not use (14 atoms): 10 s on 4 vCPUs (AMD EPYC).", "r²SCAN single point (14 atoms, 36 k-points, spin-polarised): 3 s on one H100 GPU.", "r²SCAN single point (14 atoms, 120 k-points, spin-polarised, light settings): 6 s on 16 vCPUs (AMD EPYC).", "r²SCAN single point, 3 runs (14 atoms): from 16 s (120 k-points, light settings) to 40 s (360 k-points) on 4 vCPUs (Intel Xeon), summing to 77 s.", "r²SCAN relaxation (14 atoms, 162 k-points, 6 steps): 33 s on 16 vCPUs (Intel Xeon).", "r²SCAN relaxation (14 atoms, 360 k-points, 6 steps): 4 s on one H100 GPU.", "r²SCAN single point with band energies (14 atoms, 192 k-points, bands at 236 k-points): 42 s on 16 vCPUs (AMD EPYC).", "r²SCAN single point with density of states (14 atoms, 80 k-points, 640-point k-mesh for the density of states): 77 s on 4 vCPUs (Intel Xeon Platinum 8375C).", "r²SCAN+SOC single point with density of states (14 atoms, 80 k-points, 640-point k-mesh for the density of states): 96 s on 16 vCPUs (AMD EPYC).", "Together these used 58 vCPU-minutes and 7 s of an H100."]}}